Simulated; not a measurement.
{"formula": "Sm2CoMnO6", "space_group": "P2_1/c", "property": "electronic permittivity and Born charges", "method": {"name": "HSE06 perturbation theory, with the ions held, on the structure from r²SCAN+U (U = 2.3 eV on Co and 1.7 eV on Mn), in its magnetic order", "program": "our DFT code", "known_error": "In our tests of HSE06 on 15 magnetic insulators, beside four in which it gave no value or didn't finish, the electronic permittivity was typically 6% from the measured one, and no crystal's mean error was much over 10%, except in two compounds of Eu, whose values were 20 and 51% too high, but no tested crystal had 4f in the core."}, "notes": ["The indices and the reflectance, at normal incidence, hold well below the gap and above the vibrations, and the polarisability is by Clausius and Mossotti's relation. A single permittivity is a mean over directions, and the single index and the reflectance follow from the mean electronic permittivity. The principal indices are listed lowest first, and the birefringence is their spread.", "Tensors have x along a and y in the plane of a and b, and a Born tensor is that of the atom at its site's listed position, with a row for each direction of the field. An element's sites are numbered in the structure's order.", "The structure's stability wasn't tested in HSE06.", "The remaining notes are on the crystal's structure and ground state.", "Sm is calculated as trivalent, with its 4f electrons held in the core, so their moment and levels are left out. Its PAW file is pslibrary's, regenerated with an added f projector that was set by agreement with VASP.", "Sm's empty 4f level may really lie below the conduction band, and narrow the gap.", "In our tests on oxides, the gap in r²SCAN with a U missed measured ones by 0.5 eV on average, and was about as often too wide as too narrow.", "r²SCAN+U can choose the wrong magnetic order, or give one to a crystal that really has none."], "caution": "Some of these results are doubtful; see the notes after them.", "values": {"electronic_permittivity": 5.66, "refractive_index": 2.38, "principal_refractive_indices": [2.358, 2.378, 2.399], "birefringence": 0.041, "reflectance_below_the_gap": 0.166, "electronic_polarisability_Å3_per_formula_unit": 16.5, "electronic_permittivity_tensor": [[5.64, 0, 0.04], [0, 5.76, 0], [0.04, 0, 5.58]], "born_charges_e": [{"site": "Sm", "mean": 4.03, "tensor": [[4.17, 0.24, 0.21], [0.22, 4.07, 0.08], [-0.13, 0.31, 3.86]]}, {"site": "Co", "mean": 2.51, "tensor": [[2.36, 0.16, -0.1], [-0.02, 2.66, -0.06], [0.17, -0.05, 2.51]]}, {"site": "Mn", "mean": 4.12, "tensor": [[4.05, 0.32, 0.35], [-0.02, 4.15, -0.13], [-0.2, -0.08, 4.15]]}, {"site": "O1", "mean": -2.45, "tensor": [[-2.9, 0.52, -0.2], [0.69, -2.45, 0.19], [-0.15, -0.02, -1.99]]}, {"site": "O2", "mean": -2.46, "tensor": [[-2.27, -0.73, -0.43], [-0.54, -3.14, -0.54], [-0.26, -0.35, -1.96]]}, {"site": "O3", "mean": -2.44, "tensor": [[-2.2, 0.25, 0.3], [0.31, -1.88, 0.2], [0.57, 0.22, -3.24]]}]}, "structure": {"cell": {"a": 5.343, "b": 5.582, "c": 9.304, "beta": 124.99}, "sites": [["Sm", "4e", 0.2339, 0.0622, 0.7495], ["Co", "2a", 0, 0, 0], ["Mn", "2d", 0.5, 0, 0.5], ["O", "4e", 0.1655, 0.1932, 0.4539], ["O", "4e", 0.2601, 0.7146, 0.4497], ["O", "4e", 0.3516, 0.0264, 0.2591]], "relaxed_in": "r²SCAN+U (U = 2.3 eV on Co and 1.7 eV on Mn)", "starting_structure": "a calculated one from the Materials Project"}, "ground_state": {"method": "r²SCAN+U", "program": "our DFT code", "energy_above_hull_meV_per_atom": 0, "magnetic_order_without_4f_moments": "ferromagnetic"}, "notes_on_the_results": {"notes": ["The field's k-mesh was a little too coarse. So HSE06's response is corrected by half of the change that PBEsol+U shows from that mesh to a converged one, since HSE06's electronic permittivity changed by about that share in our tests. Uncorrected, the mean electronic permittivity is 5.56."]}, "run_times": {"this_property": ["Our DFT code, HSE06 single point (20 atoms, 24 k-points, spin-polarised): 4.3 min on 16 vCPUs (AMD EPYC).", "Our DFT code, HSE06 DFPT permittivity and Born charges with their ground state (20 atoms, 24 k-points, spin-polarised): 28 min on 32 vCPUs (AMD EPYC).", "Our DFT code, PBEsol+U single point, 4 runs (20 atoms, spin-polarised): from 11 s (24 k-points, light settings) to 75 s (36 k-points) on 4 vCPUs, summing to 2.4 min.", "Our DFT code, PBEsol+U single point (20 atoms, 180 k-points, spin-polarised): 27 s on 16 vCPUs (AMD EPYC).", "Our DFT code, PBEsol+U search for the lowest filling of the orbitals, 2 runs (20 atoms, 12 k-points, spin-polarised, light settings): 10 s to 2.9 min each on 4 vCPUs.", "Our DFT code, PBEsol+U single point with band energies, 3 runs (20 atoms, 180 k-points, spin-polarised): from 29 s (bands at 15 k-points) to 35 s (bands at 98 k-points) on 16 vCPUs (AMD EPYC), summing to 98 s.", "Our DFT code, PBEsol+U DFPT permittivity and Born charges with their ground state (20 atoms, 24 k-points, spin-polarised): 96 s on 16 vCPUs (AMD EPYC).", "Our DFT code, PBEsol+U DFPT permittivity and Born charges with their ground state (20 atoms, 72 k-points, 800-point k-mesh for the field's response in a reduced basis, spin-polarised): 9.2 min on 32 vCPUs (AMD EPYC).", "Together these used 22 vCPU-hours."]}}